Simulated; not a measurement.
{"formula": "InI2F", "space_group": "Immm", "property": "refractive index and optical absorption", "method": {"name": "r²SCAN+rVV10 by independent particles, moved to HSE06's gap, without excitons, local fields, phonons or spin–orbit coupling", "program": "dft", "known_error": "In our tests on 54 crystals with direct gaps over 1.2 eV, it missed the refractive index measured below the gap by 3% on average, while Abbe numbers were about a quarter too high, and absorption near the edge was often only half the measured."}, "notes": ["Local fields would lower the index and the absorption most for light polarised perpendicular to its layers. In our tests on four layered semiconductors, that index less the one within the layers was 0.2 to 0.6 too high, so a large birefringence may be half the real one, and a small one many times too small or of the wrong sign. If p, d or f levels of I form a band edge, spin–orbit coupling mixes them, which can brighten a weak or forbidden transition, though not one that parity forbids, and can shrink the spread between polarisations.", "The onsets share the error of HSE06's gap. In our tests on 31 oxides and halides of Zn, Cd, Ga, In, Ge, Sn or Sb, HSE06's gap was nearly always narrower than the measured one, by 0.55 eV on average.", "Coordinates of k are in the reciprocal axes of the conventional cell.", "The remaining notes are on the crystal's structure and ground state.", "The gap of a halide in r²SCAN+rVV10 is typically 25 to 35% too narrow, by our tests.", "With spin–orbit coupling a gap in r²SCAN+rVV10 is usually too narrow, so it needn't be nearer the real one than the gap without."], "values": {"refractive_index_at_long_wavelengths": 2.12, "electronic_permittivity": 4.48, "refractive_index_at_589_nm": 2.23, "refractive_index_at_589_nm_by_polarisation": {"along a": 2.38, "along b": 1.9, "along c": 2.38}, "birefringence_at_long_wavelengths": 0.408, "birefringence_at_589_nm": 0.481, "abbe_number": null, "onset_of_direct_absorption_at_1_per_μm_eV": 2.93, "onset_above_band_gap_eV": 0.69, "onset_of_direct_absorption_at_10_per_μm_eV": 3.41, "direct_absorption_at_589_nm_per_μm": 0, "efficiency_of_an_ideal_solar_cell_0.5_μm_thick_by_direct_absorption_percent": 6.4}, "structure": {"cell": {"a": 4.101, "b": 4.261, "c": 13.988}, "sites": [["In", "2a", 0, 0, 0], ["I", "4j", 0.5, 0, 0.1449], ["F", "2d", 0.5, 0, 0.5]], "relaxed_in": "r²SCAN+rVV10", "starting_structure": "a calculated one from the Alexandria database"}, "ground_state": {"method": "r²SCAN+rVV10", "program": "dft", "energy_above_hull_meV_per_atom": 22, "magnetic_order": "none"}, "notes_on_the_results": {"notes": ["Every transition is moved up by 0.61 eV, which makes the least direct gap 2.26 eV, as in HSE06. The band gap in HSE06 is 2.24 eV, and without phonons nothing is absorbed between the two.", "The transition across r²SCAN+rVV10's least direct gap, at a point near k = (0.41, 0, 1), is forbidden or nearly so: its Kane energy 2|p|²/m is under 0.01 eV. The first transition at that point whose mean Kane energy is 1 eV or more lies 1.07 eV higher.", "Direct absorption that is under 1 per μm, but can still matter in a thick piece, begins at the least direct gap of 2.26 eV.", "Some polarisation reaches 1 per μm at 2.58 eV, and at 3.30 eV all of them do, a spread of 0.72 eV. By axis, it is first reached at 3.30 eV along a, 2.58 eV along b and 3.11 eV along c.", "Up to 9 eV, the mean ε₂, smoothed by 0.1 eV, has peaks of 3.9 at 4.9 eV and 7.2 at 7.4 eV.", "The mean index rises by 0.1177 from 656 to 486 nm, for an Abbe number of 10.5, which doesn't count, since the crystal absorbs at or near those wavelengths.", "Sunlight (AM1.5G) offers 10.0 mA/cm² above the band gap of 2.24 eV, of which a film 500 nm thick on a mirror, with no reflection at its front, absorbs 3.6. With only the radiative loss of a perfect absorber with that gap, a film's efficiency would be 6.4%.", "Spin–orbit coupling, which is left out, narrows the band gap by 0.24 eV, but hardly changes the least direct one."]}, "run_times": {"this_property": ["HSE06 single point with band energies (4 atoms, 72 k-points, bands at 2 k-points): 9 s on 16 vCPUs (Intel Xeon).", "r²SCAN+rVV10 single point with independent-particle optics (4 atoms, 147 k-points, 50 bands, k·p interpolation between the k-points): 33 s on 4 vCPUs (Intel Xeon).", "r²SCAN+rVV10 single point with independent-particle optics (4 atoms, 147 k-points, 1 k-point for the optics, 9 empty bands): 15 s on 4 vCPUs (Intel Xeon).", "Together these used 5.6 vCPU-minutes."]}}